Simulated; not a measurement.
{"formula": "RhPtCu2", "space_group": "R-3m", "property": "magnetocrystalline anisotropy and orbital moments", "method": {"name": "r²SCAN with spin–orbit coupling, in the projected form, by second variation, summed by tetrahedra", "program": "dft", "known_error": "On 20 ferromagnetic metals in our tests, given their measured structures and orders, it had the measured easy direction for 16 and the anisotropy constant within a factor of two for 10, but another order can reverse its sign. r²SCAN has no unique form for spins that can tilt. On 60 random magnets with small cells, in the DFT code but with smearing, older PAW data and coarser k-meshes, the spin–orbit part in its multicollinear form, which we trust less, differed from the projected form's by a median of 21%, and had the other sign for 6. In the projected form, second variation came within 10% of self-consistent runs for 56 of the 58 of those that had both."}, "notes": ["With so heavy an element, second variation can be a third off a self-consistent result.", "The anisotropy is for 0 K, and includes the dipolar energy. We haven't tested the orbital moments against measurements.", "The remaining notes are on the crystal's structure and ground state.", "The magnetic orders were compared without spin–orbit coupling, which is strong on Rh, and can change which is lowest.", "r²SCAN can give a metal moments that are too large, or that the real one lacks, and can choose the wrong order."], "caution": "The crystal's structure or ground state is in some doubt; see the notes after the results.", "structure": {"cell": {"a": 2.683, "c": 25.511}, "sites": [["Rh", "3a", 0, 0, 0], ["Pt", "3b", 0, 0, 0.5], ["Cu", "6c", 0, 0, 0.2513]], "relaxed_in": "r²SCAN", "starting_structure": "a calculated one from the Alexandria database"}, "values": {"anisotropy_constant_MJ_per_m3": -1.3, "anisotropy_energy_meV_per_magnetic_atom": -0.43, "easy_plane_at_right_angles_to": "c", "direction_is_clear_of_the_k_point_error": true, "spin_magnetisation_T": 0.1, "orbital_moments_μB": {"spins along c": {"Rh": 0.023, "Pt": 0.008}, "spins along a": {"Rh": 0.055, "Pt": 0.011}}}, "ground_state": {"method": "r²SCAN", "program": "dft", "energy_above_hull_meV_per_atom": 74, "magnetic_order": "ferromagnetic", "kind_of_order_is_decided_in_this_method": false}, "notes_on_the_results": {"notes": ["Spin–orbit coupling is added to the collinear state by second variation. In r²SCAN the spin moments within atomic spheres are Rh 0.34, Pt 0.04, Cu 0.05 μB.", "The spins lie in the plane at right angles to c. Along c they cost 0.43 meV per magnetic atom more, so K = −1.30 MJ/m³, to within about 0.23 from the k-points and how they are summed.", "In meV per magnetic atom, the energy along a less that along c is made of −0.280 from spin–orbit coupling in second variation with smearing, −0.150 from removing the smearing and −0.001 from the dipolar fields between the atoms (without a sample's shape). Half the change in each element's spin–orbit energy is Rh −0.337, Pt +0.016, Cu +0.024. That splits what two elements cause together equally between them, and would add up to the first part if second order were exact. The shares leave out what removing the smearing adds, so they are at best a rough guide to which element causes the anisotropy.", "Orbital moments are means over a site's atoms, projected on orthogonalised (Löwdin) atomic orbitals, in second variation, and positive where parallel to the atom's spin.", "The anisotropy field 2|K|/M would be 32.7 T, but no field, magnetic hardness or energy product is given as a value where μ₀M is under 0.2 T.", "The dipolar part is summed over the spin density of the run without spin–orbit coupling. It leaves out each atom's field on itself, taking an atom to be all the points that lie nearest to it.", "In its projected form, r²SCAN sees the spin density only along the direction that is being tested, so a tilt of the spins away from that direction has no exchange field.", "The finest k-mesh has 21,168 points. The directions' energies are summed on it by tetrahedra, which have no smearing but converge more slowly with the k-mesh. The density, the spin and orbital moments and the elements' shares have a Gaussian smearing of 0.1 eV. The PAW data and the cutoff, of 627 eV, are the defaults of the DFT code.", "The remaining notes are on the crystal's structure and ground state.", "The magnetic order is undecided, since the lowest states are too close to rank with confidence."]}, "run_times": {"this_property": ["r²SCAN single point (4 atoms, 784 k-points, spin-polarised): 16 s on 4 vCPUs (Intel Xeon).", "NumPy and SciPy, dipolar sum over the spin density: 2 s on 4 vCPUs (Intel Xeon).", "r²SCAN single point with force-theorem magnetic anisotropy, continued from the converged state, 2 runs (4 atoms, 784 k-points, spin-polarised): 2.0 min (6,272-point k-mesh for the non-self-consistent bands) and 4.1 min (21,168-point k-mesh for the non-self-consistent bands) on 4 vCPUs (Intel Xeon).", "Together these used 25 vCPU-minutes."]}}